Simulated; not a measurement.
{"formula": "MnGa4", "space_group": "Im-3m", "property": "relaxed structure and ground state", "method": {"name": "AM05", "program": "VASP 6.6.1", "in_general": "The crystal is relaxed with density functional theory in VASP, a plane-wave PAW code, using AM05, a GGA functional, with spin. DFT starts from a learned potential's guess (PET-MAD or PET-OMat) where that lies near the starting structure, and from the starting structure too where the guess goes far. A few collinear magnetic orders are tried wherever a moment survives, and the relaxation keeps the starting symmetry unless such an order lowers it. All this is at 0 K, for perfectly ordered crystals, without zero-point energy, spin–orbit coupling, a Hubbard U or long-range dispersion forces. VASP gives the energies, forces and stresses, and our own optimiser moves the atoms and the cell, with the stress corrected for the finite cutoff."}, "structure": {"cell": {"a": 5.515}, "sites": [["Mn", "2a", 0, 0, 0], ["Ga", "8c", 0.25, 0.25, 0.25]], "relaxed_in": "AM05", "starting_structure": "a calculated one from the Materials Project", "before_relaxation": {"space_group": "Im-3m", "cell": {"a": 5.544}, "sites": [["Mn", "2a", 0, 0, 0], ["Ga", "8c", 0.25, 0.25, 0.25]]}}, "values": {"volume_Å3_per_atom": 16.78, "density_g_per_cm3": 6.61, "formation_energy_eV_per_atom": -0.194, "band_gap_eV": 0.0, "magnetic_order": "antiferromagnetic", "net_spin_moment_μB_per_formula_unit": 0.0, "largest_atomic_spin_moment_μB": 0.94}, "notes_on_the_results": {"notes": ["Relaxed MnGa₄: space group Im-3m, 5 atoms in the primitive cell, 16.78 Å³ per atom, 6.61 g/cm³", "Neighbours: Mn has 8 Ga at 2.39 Å [cube]. Ga has 2 Mn at 2.39 Å (180° apart) and 6 Ga at 2.76 Å.", "Formation energy: −0.194 eV per atom, from fcc Mn (space group Fm-3m, not its usual form) and α-Ga (space group Cmce).", "Magnetism: antiferromagnetic, with no net moment. Spins are opposed in all of the Mn–Mn pairs at 4.78 Å and in none at 5.52 Å. The spins form alternating (100) layers, 2.8 Å apart. The moments within atomic spheres, whose radii are about 0.4 of each atom's shortest bond and so grow with it, are Mn ±0.94 μB.", "This is the lowest state found from eight collinear starts. On the structure relaxed from parallel spins, rougher runs with fewer k-points give the states these energies in meV per Mn, by the share of Mn–Mn pairs that are opposed: this order (all at 4.77 Å), −29; parallel (0.5 μB on Mn), 0; no moments, +21. With each relaxed and with the full k-points, this state lies 16.2 meV per Mn below parallel spins.", "Band gap (AM05): none, so it is a metal. The density of states at the Fermi level, averaged over about 0.1 eV, is 0.32 per eV per atom."]}, "run_times": {"this_calculation": ["VASP, AM05 single point, 14 runs: from 14 s (5 atoms, 4×4×4 k-mesh, spin-polarised, light settings) to 4.8 min (10 atoms, 7×7×7 k-mesh, spin-polarised) on 16 vCPUs, summing to 17 min.", "VASP, AM05 single point (20 atoms, 4×4×4 k-mesh, spin-polarised, light settings): 70 s on 32 vCPUs (Intel Xeon).", "The learned potential PET-OMat, finite-difference Hessian to precondition DFT's relaxation, 4 runs: from 7 s to 10 s (both of those: 10 atoms) on 4 vCPUs (Intel Xeon), summing to 36 s.", "VASP, AM05 relaxation, 4 runs (spin-polarised): from 82 s (5 atoms, 6×6×6 k-mesh, 3 steps) to 5.9 min (10 atoms, 108 k-points, 5 steps) on 16 vCPUs (AMD EPYC), summing to 15 min.", "VASP, AM05 single point with band energies (10 atoms, 7×7×7 k-mesh, bands at 48 k-points, spin-polarised): 3.0 min on 16 vCPUs (AMD EPYC).", "Together these used 10 vCPU-hours."]}}